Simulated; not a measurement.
{"formula": "HfTcFeSb", "space_group": "F-43m", "property": "Mössbauer parameters", "of": {"nucleus": "57Fe"}, "method": {"name": "r²SCAN", "program": "dft", "known_error": "In our tests its isomer shifts missed 37 measured ones by 0.07 mm/s on average, and its splittings were typically a quarter off, but far more in FeSi, FeP and FeSe and where d orbitals are nearly degenerate."}, "notes": ["The parameters are for atoms at rest. Velocities are for the γ ray of 14.41 keV.", "The isomer shift is against α-iron, at room temperature, from the density at the nucleus by a straight line that is fitted to the measured shifts of 37 sites.", "The values leave out spin–orbit coupling.", "The remaining notes are on the crystal's structure and ground state.", "r²SCAN puts the magnetic metals Cr, Fe and Co too low in energy beside many of their compounds, so one that has been made can seem unstable, most of all where that element is among its competing phases."], "caution": "The crystal's structure or ground state is in some doubt; see the notes after the results.", "values": {"sites": {"Fe": {"isomer_shift_mm_per_s": 0.54, "quadrupole_splitting_mm_per_s": 0}}}, "structure": {"cell": {"a": 6.31}, "sites": [["Hf", "4a", 0, 0, 0], ["Tc", "4c", 0.25, 0.25, 0.25], ["Fe", "4d", 0.75, 0.75, 0.75], ["Sb", "4b", 0.5, 0.5, 0.5]], "relaxed_in": "r²SCAN", "starting_structure": "a calculated one from the Open Quantum Materials Database"}, "ground_state": {"method": "r²SCAN", "program": "dft", "energy_above_hull_meV_per_atom": 169, "magnetic_order": "none"}, "notes_on_the_results": {"notes": ["By Löwdin's projections, Fe's d orbitals hold 7.12 electrons. These counts move charge from anions to cations, so they compare only between sites with like neighbours, and to about 0.03 electron.", "The remaining notes are on the crystal's structure and ground state.", "Without spin–orbit coupling, a narrow gap in r²SCAN of a compound of Sb, Te, Hg or Tl can be too wide as well as too narrow."]}, "run_times": {"this_property": ["r²SCAN single point with electric field gradients (4 atoms, 9×9×9 k-mesh): 11 s on 4 vCPUs (Intel Xeon).", "r²SCAN single point (4 atoms, 9×9×9 k-mesh): 12 s on 4 vCPUs (Intel Xeon).", "Together these used 92 vCPU-seconds."]}}